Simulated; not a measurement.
{"formula": "Ti2AuC", "space_group": "Cmcm", "property": "plasma frequency and Fermi velocity", "method": {"name": "r²SCAN", "program": "The DFT code and BoltzTraP2 26.3.1", "known_error": "In our tests on 28 metals, its plasma frequencies missed the measured ones by 13% in the median and were mostly too high, most of all in the magnets Fe and FeSn, at 1.7 and 2.6 times the measured."}, "notes": ["BoltzTraP2 interpolated the bands from 818 irreducible k-points. The sums over the Fermi surface are at 300 K, without spin–orbit coupling. The plasma frequency is Drude's, unscreened. All electrons are taken to have one mean free path λ, which isn't calculated. Correlations that make electrons heavier are left out."], "structure": {"cell": {"a": 3.018, "b": 16.671, "c": 4.368}, "sites": [["Ti", "4c", 0, 0.1114, 0.25], ["Ti", "4c", 0, 0.2859, 0.25], ["Au", "4c", 0, 0.4513, 0.25], ["C", "4c", 0, 0.6985, 0.25]], "relaxed_in": "r²SCAN", "starting_structure": "a calculated one from the Open Quantum Materials Database"}, "values": {"plasma_frequency_eV": 3.25, "rms_fermi_velocity_1e5_m_per_s": 2.87, "resistivity_times_mean_free_path_1e-16_ohm_m2": 14.9, "lowest_plasma_frequency_eV": 2.36, "highest_plasma_frequency_eV": 3.87, "resistivity_times_mean_free_path_along_best_axis_1e-16_ohm_m2": 11.7, "resistivity_times_mean_free_path_along_worst_axis_1e-16_ohm_m2": 26.9}, "ground_state": {"method": "r²SCAN", "program": "dft", "energy_above_hull_meV_per_atom": 1, "magnetic_order": "none"}, "notes_on_the_results": {"notes": ["The plasma frequency is 3.87 eV along a, 3.32 along c and 2.36 along b, with a root mean square of 3.25. On their own k-mesh, these sums have 0.67 states per eV and atom at the Fermi level.", "The resistivity times λ is 11.7 × 10⁻¹⁶ Ω m² along a, 12.8 along c and 26.9 along b, with a harmonic mean of 14.9."]}, "run_times": {"this_property": ["r²SCAN single point with band energies (8 atoms, 450 k-points, bands at 128 k-points): 16 s on 4 vCPUs (AMD EPYC).", "r²SCAN single point with band energies, 4 runs (8 atoms, 450 k-points): from 8 s (bands at 330 k-points) to 10 s (bands at 320 k-points) on 16 vCPUs (AMD EPYC), summing to 36 s.", "BoltzTraP2, band interpolation and Boltzmann transport, 3 runs (8 atoms, 6 bands): from 3 s (128 irreducible k-points) to 6 s (818 irreducible k-points) on 4 vCPUs (AMD EPYC), summing to 13 s.", "Together these used 12 vCPU-minutes."]}}